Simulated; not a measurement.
{"kind": "the pinning of a ferroelectric domain wall by a point defect", "material": "HfO₂", "phase": "the polar orthorhombic phase (Pca2₁), with its long axis a, its polar and spacer layers of oxygen stacked along b, and its polar axis c. Its non-polar parent is taken as the cubic fluorite", "condition": "a bulk crystal strained across its polar axis, by −1% in both directions, with c relaxed, as in a film", "wall": "180° wall on (010), with the tetragonal pattern kept and the polar layers in register", "domains": "B is A under the operation (−a,b,−c) about a cation's site of the cubic fluorite. The tetragonal pattern is the oxygen columns' alternating shift along a.", "route": "As the wall moves, each oxygen stays within its own tetrahedron of cations.", "defect": "La in place of Hf, with a charge of −1", "site": "at (0, 0, 0) of the non-polar parent's cell", "method": "Plane-wave PAW DFT at 0 K, with no applied field and no zero-point energy, in our DFT code, whose builds are named with the runs below. The main method is r²SCAN+rVV10, on whose forces the structures were relaxed. The periodic cell has 216 sites and two walls, and is 45 Å long. Its vectors are held at the clean cell's, midway through a step. The defect repeats every 7.3 Å along the wall, one to 53 Å², and every energy is for that area. A uniform background balances its charge, with no correction. Its images make a charged sheet, whose field can attract a wall that is more polarisable than a domain. One wall was put at 4 places, 5.0 Å apart. At each, the defect began on its own site, wherever the switching had carried that, and its diffusion wasn't searched. Deep in a domain the defect lies 13.7 Å or more from either wall. Each time DFT relaxed it, the learned potential PET-MAD then relaxed 11 shaken copies, and DFT tried the lowest other forms that it found, and those from the wall's other places, if any. PET-MAD also relaxed up to 12 starts each time with one nearby oxygen moved by about 1 Å. DFT tried up to three low forms from those, and any like forms from the other places, short of a hop, which lowered none of the structures. A wall's stated distance leaves out any slide or lean of under a fifth of a step. At its lowest place, the host's moves and any empty site count from a clean cell whose wall lies only about there, which can shift them by 0.1 Å or more. A climbing elastic band joins each place to the next. It began on the clean wall's path, and on another too where PET-MAD found a lower one from other orders of the moving rows. The values in r²SCAN, PBEsol, LDA and HSE06 are single points on the main method's structures, stretched to each one's own lattice, which tend to agree better than separate relaxations would. At this wall the LDA can favour the form halfway through a step, where it usually has no point. So its barriers, which count from a band's ends, can lie far under its highest climbs, as they did by 21 to 69% in three alloys that are rich in Zr. Our DFT code's energies are on a shifted 2×2×1 k-mesh, at a cutoff of 540 eV (510 in HSE06). Its search for lower electronic states was on for each of those points, which were closed shells, without spin.", "numerical_checks": "For 55 cases in AlN, GaN and ZnO, a cell of 1.5 or 2 times the area, with longer columns, changed 54 bindings by 0.012 eV on average (7% of their mean size, and 0.15 eV at most, though some under 0.04 eV rose by half or more), and one by 0.22 eV, or 46% (GaN's N vacancy with a charge of +3, which took another form in the wider cell). But the barrier through the defect, less the clean wall's, fell in 46 of the 47 that have one, on average by about 100% of its mean size, and in nine enough to change its sign. For three defects in PbTiO₃, at 2.25 times the area, those two changes were 27% and 87%. For six at HfO₂'s Pbca wall, at twice the area, they were 7% and 104%, and for a charged vacancy the second changed sign. At another of HfO₂'s (010) walls three bindings fell by 8 to 38%, most for a charged vacancy that had held the wall partway through a step. So barriers, and such bindings, hold only for the cell that is named. Other walls of fluorites, and the niobates, hadn't been compared so. In 16 cases VASP's bindings on the same structures differed by 4% on average. Three times as many shaken copies changed none of 15 defects in AlN, HfO₂ and PbTiO₃ by over 1 meV, but shakes can miss a lower form altogether. Only fluorites can have had such starts, and the method says if they did. ", "series": ["The 180° wall on (010), with the tetragonal pattern kept and the polar layers in register, moving so that each oxygen stays within its own tetrahedron of cations, in HfO₂, a bulk crystal strained across its polar axis, by −1% in both directions, with c relaxed, as in a film, with a defect at (0, 0, 0) of the non-polar parent's cell, in a supercell of 216 sites, changing the defect", "The 180° wall on (010), with the tetragonal pattern kept and the polar layers in register, moving so that each oxygen stays within its own tetrahedron of cations, in HfO₂, with La in place of Hf, with a charge of −1, at (0, 0, 0) of the non-polar parent's cell, changing the biaxial strain"], "lab_check": "No measured wall energy, barrier or binding energy was found for HfO₂ or ZrO₂, so these values are unchecked. Of the first twelve 180° walls calculated in Hf₀.₅Zr₀.₅O₂, the main method's lowest is the one that is locally Pbca, which is the one that has been imaged (PMC8814215). That is a weak test, since earlier calculations agree. A preprint's line scans find more La at two of HfO₂'s walls than in the domains (arXiv:2603.15041), and our mark, set beforehand, was that La paired with a vacancy binds by over 0.05 eV at more than half of the walls. It does so at four of the six that were calculated, one of them by only 0.07 eV, and the other two give no binding, since the vacancy hops. That too is weak, as it tests only a sign, and our rule for telling a hop was settled after those runs.", "doubts": ["Some of these results are doubtful; see the notes after them."], "frame": "The wall lies in the xy plane, with the domain A above it and B below, and a step moves it upwards, so that B grows. From the non-polar parent, A's cations are shifted against its anions towards +x, and B's towards −x, and at a 90° wall both towards +z as well. A row is a line of atoms along x.", "meanings": "The binding energy is how far the lowest of the wall's places lies below the defect deep in the domain that it prefers. It's about zero or negative for a defect that repels the wall. The highest climb is the largest rise from any place to a later one as the wall passes, where steps beyond those calculated are taken to have the clean barrier.", "binding_energy_eV": {"r²SCAN+rVV10": 0.296, "r²SCAN": 0.271, "PBEsol": 0.265, "LDA": 0.302, "HSE06": 0.241}, "energy_deep_in_B_less_that_deep_in_A_eV": {"r²SCAN+rVV10": 0.0, "r²SCAN": 0.0, "PBEsol": 0.0, "LDA": 0.001, "HSE06": 0.001}, "clean_wall's_barrier_eV": {"r²SCAN+rVV10": 0.213, "r²SCAN": 0.235, "PBEsol": 0.182, "LDA": 0.128, "HSE06": 0.193}, "barrier_of_the_step_through_the_defect_upwards_and_downwards_eV": {"r²SCAN+rVV10": [0.035, 0.607], "r²SCAN": [0.026, 0.549], "PBEsol": [0.007, 0.526]}, "highest_climb_to_pass_the_defect_upwards_and_downwards_eV": {"r²SCAN+rVV10": [0.509, 0.797], "r²SCAN": [0.506, 0.753], "PBEsol": [0.457, 0.722], "LDA": [0.464, 0.766], "HSE06": [0.435, 0.673]}, "as_the_wall_passes": {"states": ["defect deep in A", "wall 8.7 Å below the defect", "top of band 1", "wall 3.7 Å below the defect", "top of band 2", "wall 1.2 Å above the defect", "top of band 3", "wall 4.1 Å above the defect", "defect deep in B"], "energies_eV": {"r²SCAN+rVV10": [0.0, 0.026, 0.501, 0.275, 0.31, -0.296, -0.027, -0.17, 0.0], "r²SCAN": [0.0, 0.025, 0.482, 0.252, 0.278, -0.271, -0.01, -0.128, 0.0], "PBEsol": [0.0, 0.023, 0.457, 0.255, 0.262, -0.265, -0.037, -0.184, 0.0], "LDA": [0.0, 0.024, 0.464, 0.29, 0.281, -0.302, -0.093, -0.282, 0.001], "HSE06": [0.0, 0.023, 0.432, 0.245, 0.24, -0.241, -0.03, -0.158, 0.001]}}, "in_r²SCAN+rVV10": {"clean_wall_energy_mJ_per_m2": 465, "single_domain": {"lattice_Å": {"a": 5.179, "b": 4.967, "c": 5.076}, "tensile_stress_GPa": {"a": -5.3, "b": -5.1, "c": 0.0}, "change_of_polarisation_as_the_wall_passes_by_Berry_phases_µC_per_cm2": 114.3}, "deep_in_A": {"La in place of Hf": {"distances_to_the_nearest_counter_ions_Å": [2.21, 2.29, 2.36, 2.38, 2.41, 2.44, 2.45, 2.99], "Bader_charge": 2.14}, "furthest_move_of_a_host_atom": "O, by 0.34 Å"}, "deep_in_B": {"La in place of Hf": {"distances_to_the_nearest_counter_ions_Å": [2.21, 2.29, 2.36, 2.38, 2.41, 2.44, 2.45, 2.99], "Bader_charge": 2.14}, "furthest_move_of_a_host_atom": "O, by 0.33 Å"}, "at_the_lowest_of_the_wall's_places": {"La in place of Hf": {"distances_to_the_nearest_counter_ions_Å": [2.22, 2.31, 2.37, 2.39, 2.44, 2.51, 2.51, 2.73], "Bader_charge": 2.14}, "furthest_move_of_a_host_atom": "O, by 0.37 Å"}}, "from_the_last_filled_level_to_the_first_empty_one_on_the_k-mesh_deep_in_A_deep_in_B_and_at_the_lowest_place_eV": {"about": "The charged sheet bends the bands across this cell, which can narrow these by 1 eV or more, and in a squat cell its images can widen them. So they're neither the crystal's gap nor a lone defect's level.", "r²SCAN+rVV10": [4.66, 4.66, 4.49], "HSE06": [5.75, 5.75, 5.55], "with_the_walls_and_no_defect": {"r²SCAN+rVV10": 5.06, "HSE06": 6.19}}, "structure_in_r²SCAN+rVV10": {"about": "The atoms within 3.9 Å of the defect at the lowest of the wall's places, in Å from it.", "atoms": ["La 0.000 0.000 0.000", "O -0.976 0.597 -1.899", "O -1.456 -1.224 1.315", "O 1.263 1.285 1.537", "O 1.967 -0.931 -0.981", "O 1.231 -1.617 1.355", "O -0.926 -2.112 -0.994", "O -1.459 1.397 1.496", "O 1.572 1.644 -1.502", "O -0.721 2.989 -0.840", "Hf 2.386 -0.171 2.496", "Hf -0.181 2.316 -2.645", "Hf -0.211 -2.560 2.446", "Hf 2.403 0.044 -2.620", "Hf 2.460 2.620 0.104", "O -3.366 -0.838 -0.984", "O 0.577 -0.721 3.485", "Hf 2.480 -2.619 0.093", "Hf -2.596 2.560 0.093", "Hf -2.616 -2.559 0.104", "Hf -0.150 2.661 2.511", "Hf -2.714 -0.130 2.471", "Hf -2.749 0.052 -2.657", "Hf -0.169 -2.873 -2.612"]}, "notes_on_the_results": {"doubts": ["At 1 of its places the flat wall was no minimum, and all or part of it moved with no barrier."]}, "run_times": ["r²SCAN+rVV10 relaxation of the unit cell in our DFT code, with starts or steps proposed by the learned potential PET-MAD, and its Berry phases, 2 runs (12 atoms): 73 to 95 s each on 8 vCPUs (AMD EPYC).", "r²SCAN+rVV10 relaxations and elastic bands of a clean wall in our DFT code, with starts or steps proposed by the learned potential PET-MAD and a rough term for long-range fields (108 atoms): 9,140 s on 16 vCPUs (Intel Xeon).", "r²SCAN+rVV10 single points in our DFT code, with a search for lower electronic states, 3 runs (108 to 216 atoms): 713 to 5,259 s each on 16 vCPUs (AMD EPYC, Intel Xeon).", "r²SCAN+rVV10 relaxations and elastic bands of the clean wall in the defect's cell, in our DFT code, with starts or steps proposed by the learned potential PET-MAD (216 atoms): 5,732 s on 32 vCPUs (Intel Xeon).", "r²SCAN+rVV10 relaxations of the defect with the wall at one place, in our DFT code, with starts or steps proposed by the learned potential PET-MAD, 6 runs (216 atoms): 310 to 711 s each on 16 vCPUs (AMD EPYC, Intel Xeon).", "r²SCAN+rVV10 relaxations in our DFT code, where the defect's forms at the wall's places differed, from each other's (216 atoms): 3,955 s on 16 vCPUs (Intel Xeon).", "a search by the learned potential PET-MAD for forms of the defect with one anion moved far, and r²SCAN+rVV10 relaxations in our DFT code of any low ones, 6 runs: 91 to 193 s each on 16 vCPUs (AMD EPYC, Intel Xeon).", "r²SCAN+rVV10 elastic bands of one step of the wall, in our DFT code, with starts or steps proposed by the learned potential PET-MAD, 3 runs (216 atoms): 1,800 to 4,078 s each on 16 vCPUs (Intel Xeon).", "r²SCAN relaxation of the unit cell in our DFT code, with starts or steps proposed by the learned potential PET-MAD, and its Berry phases, 2 runs (12 atoms): 61 to 95 s each on 8 vCPUs (AMD EPYC).", "r²SCAN single points in our DFT code, with a search for lower electronic states, 2 runs (216 atoms): 1,873 to 3,596 s each on 16 vCPUs (AMD EPYC, Intel Xeon).", "PBEsol relaxation of the unit cell in our DFT code, with starts or steps proposed by the learned potential PET-MAD, and its Berry phases, 2 runs (12 atoms): 63 to 70 s each on 8 vCPUs (AMD EPYC).", "PBEsol single points in our DFT code, with a search for lower electronic states, 2 runs (216 atoms): 318 to 930 s each on 16 vCPUs (AMD EPYC, Intel Xeon).", "LDA relaxation of the unit cell in our DFT code, with starts or steps proposed by the learned potential PET-MAD, and its Berry phases, 2 runs (12 atoms): 55 to 97 s each on 8 vCPUs (AMD EPYC).", "LDA single points in our DFT code, with a search for lower electronic states, 2 runs (216 atoms): 1,136 to 1,158 s each on 16 vCPUs (Intel Xeon).", "HSE06 relaxation of the unit cell in our DFT code, with starts or steps proposed by the learned potential PET-MAD, 2 runs (12 atoms): 63 to 91 s each on 8 vCPUs (AMD EPYC).", "HSE06 single points in our DFT code, with a search for lower electronic states (216 atoms): 6,193 s on 32 vCPUs (Intel Xeon).", "HSE06 single points in our DFT code, with a search for lower electronic states (216 atoms): 329 s on one H100."]}